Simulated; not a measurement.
{"formula": "BiAm3Ru4O14", "space_group": "R-3m", "property": "plasma frequency and Fermi velocity", "method": {"name": "r²SCAN", "program": "The DFT code and BoltzTraP2 26.3.1", "known_error": "In our tests on 28 metals, its plasma frequencies missed the measured ones by 13% in the median and were mostly too high, most of all in the magnets Fe and FeSn, at 1.7 and 2.6 times the measured."}, "notes": ["BoltzTraP2 interpolated the bands from 85 irreducible k-points. The sums over the Fermi surface are at 300 K, without spin–orbit coupling. The plasma frequency is Drude's, unscreened. All electrons are taken to have one mean free path λ, which isn't calculated. Correlations that make electrons heavier are left out.", "In reality an actinide's 5f bands are much changed by spin–orbit coupling and by correlation, which are left out, so these figures are only a rough guide wherever those bands reach the Fermi level.", "These are the figures of the magnetic order that is given, and can change much with that order.", "The remaining notes are on the crystal's structure and ground state.", "Nearly all the compounds of Am from which the hull is built are copies of like elements' compounds, so a missing competing phase is likelier than usual.", "A partly filled 5f shell has several states in r²SCAN, and a calculation can end in one that is up to 0.1 eV per atom above the lowest, with another gap and another ranking of the magnetic orders. In our tests against measurement, r²SCAN bound trivalent americium too weakly, by about 0.8 eV for each Am atom, and tetravalent by 0.4. So it can make americium divalent where it really isn't.", "The ground state's moments on americium are the spins alone, without the orbital moments that spin–orbit coupling brings. In trivalent americium, the usual kind, the orbital moment cancels the spin, so americium may really have no moment.", "r²SCAN puts the filled 5f levels of americium too high and the empty ones too low, which can close a gap, and then makes its magnetic order unreliable.", "Without a U, r²SCAN can turn an insulating oxide or halide with moments into a metal.", "The magnetic orders were compared without spin–orbit coupling, which is strong on Ru, and can change which is lowest.", "r²SCAN can give a metal moments that are too large, or that the real one lacks, and can choose the wrong order."], "structure": {"cell": {"a": 7.344, "c": 17.617}, "sites": [["Bi", "3a", 0, 0, 0], ["Am", "9d", 0.5, 0, 0.5], ["Ru", "3b", 0, 0, 0.5], ["Ru", "9e", 0.5, 0, 0], ["O", "6c", 0, 0, 0.1284], ["O", "18h", 0.1383, 0.8617, 0.4444], ["O", "18h", 0.1378, 0.8622, 0.6933]], "relaxed_in": "r²SCAN", "starting_structure": "a guess, made by putting other elements into another crystal's structure, with its cell estimated from like compounds, by learned potentials and a fit to DFT's volumes"}, "values": {"plasma_frequency_eV": 1.15, "rms_fermi_velocity_1e5_m_per_s": 1.46, "resistivity_times_mean_free_path_1e-16_ohm_m2": 58.7, "lowest_plasma_frequency_eV": 1.08, "highest_plasma_frequency_eV": 1.27, "resistivity_times_mean_free_path_along_best_axis_1e-16_ohm_m2": 45.5, "resistivity_times_mean_free_path_along_worst_axis_1e-16_ohm_m2": 68.6, "spin_polarisation_of_current_percent": 96}, "ground_state": {"method": "r²SCAN", "program": "dft", "energy_above_hull_meV_per_atom": 8, "magnetic_order": "ferrimagnetic"}, "notes_on_the_results": {"notes": ["The plasma frequency is 1.08 eV in the ab plane and 1.27 along c, with a root mean square of 1.15.", "The resistivity times λ is 68.6 × 10⁻¹⁶ Ω m² in the ab plane and 45.5 along c, with a harmonic mean of 58.7.", "The mean plasma frequency is 1.13 eV for the majority spin and 0.17 eV for the minority spin, which add in squares. In these sums the two spins have 0.29 and 0.01 states per eV and atom, with root-mean-square velocities of 1.47 and 1.27 × 10⁵ m/s. With one relaxation time, the current's spin polarisation is 96%, in favour of the majority spin.", "The remaining notes are on the crystal's structure and ground state.", "Spin–orbit coupling takes the ground state's density of states at the Fermi level from 0.29 to 0.36 per eV per atom."]}, "run_times": {"this_property": ["r²SCAN single point with band energies, 3 runs (22 atoms, 7×7×7 k-mesh, spin-polarised): from 69 s (bands at 44 k-points) to 1.8 min (bands at 85 k-points) on 16 vCPUs, summing to 4.4 min.", "BoltzTraP2, band interpolation and Boltzmann transport, 2 runs (22 atoms): 4 s (14 bands, 44 irreducible k-points) and 5 s (15 bands, 85 irreducible k-points) on 4 vCPUs (AMD EPYC).", "Together these used 71 vCPU-minutes."]}}